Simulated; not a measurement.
{"title": "H* + H* → H₂(g), at the two atoms of one dimer (Si–H and Si–H) on H-covered Si(001)-2×1, with one Ge atom in the nearest like top site that isn't bonded to the site", "sort": "recombinative desorption", "process": "epitaxy on Si from the vapour, or its doping, pretreatment or contamination", "equation": "H* + H* → H₂(g)", "surface": "H-covered Si(001)-2×1, with one Ge atom in the nearest like top site that isn't bonded to the site: rows of dimers, eight to a cell. Each dangling bond bears H. The site is the two atoms of one dimer (Si and Si), which each bear H. In the equation, * marks a group on the surface.", "series": [{"series": "recombinative desorption, as a guest atom changes (reaction: H* + H* → H₂(g); crystal: Si; face: (001)-2×1; cover of the other sites: H; at the two atoms of one dimer (Si–H and Si–H))", "what_changes": "a guest atom", "here": "with one Ge atom in the nearest like top site that isn't bonded to the site"}, {"series": "recombinative desorption, as the cover of the other sites changes (reaction: H* + H* → H₂(g); crystal: Si; face: (001)-2×1; a guest atom: with one Ge atom in the nearest like top site that isn't bonded to the site; at the two atoms of one dimer (Si–H and Si–H))", "what_changes": "the cover of the other sites", "here": "H"}, {"series": "recombinative desorption, as the reaction changes (crystal: Si; face: (001)-2×1; cover of the other sites: H; site: the two atoms of one dimer; a guest atom: with one Ge atom in the nearest like top site that isn't bonded to the site)", "what_changes": "the reaction", "here": "H* + H* → H₂(g), at the two atoms of one dimer (Si–H and Si–H)"}, {"series": "recombinative desorption, as the site changes (reaction: H* + H* → H₂(g); crystal: Si; face: (001)-2×1; cover of the other sites: H; a guest atom: with one Ge atom in the nearest like top site that isn't bonded to the site)", "what_changes": "the site", "here": "at the two atoms of one dimer (Si–H and Si–H)"}], "method": {"slab": "The slab has 7 atomic layers, and was built at the bulk's r²SCAN+rVV10 lattice constants. Its lowest two layers are held, as is the underside's ending of H. The top's reconstruction and cover were chosen, and weren't tested against others. For this record DFT relaxed all but the 64 held atoms of the slab's 160 (GeSi₁₁₁H₄₈), in a periodic cell of 15.37 by 15.37 Å at 90° (2.36 nm²) that is 22.5 Å high.", "dft": "Plane-wave PAW DFT in our DFT code, with a cutoff of 510 eV (around which the plane waves fade out), the single k-point (0.25, 0.25), Gaussian smearing of 0.02 eV and a dipole correction. Each gas is one molecule in a box, at the same cutoff. Structures were converged on r²SCAN+rVV10's own forces, to 0.03 eV/Å unless a doubt says otherwise, by our optimiser, in which a learned potential only chooses the next point. Each energy is then a single point with a search for lower electronic states, magnetic ones included. The values in HSE06-D3(BJ), rev-vdW-DF2 and RPBE are such single points on r²SCAN+rVV10's structures, and not those methods' own minima or saddles. RPBE has no dispersion term, so can put a state that dispersion binds, as it does a large adsorbed molecule, far too high.", "search": "Paths were searched with the potential PET-MAD (PET-MAD-S 1.6, learned from r²SCAN without spin), with D3(BJ) added. From 3 choices of reacting atoms it relaxed 95 poses with the bonds half made, tried to climb from 3 of them to saddles, and drove the bonds from 10 other starts, and found 13 paths, repeats included. 2 of the lowest paths were then tried in DFT. The record gives one that runs downhill from the gas if there is one, and otherwise the lowest, preferring those without side reactions. Each saddle has a negative curvature in DFT, and was followed down on both sides. A lower path, or another reaction altogether, may exist.", "clusters": "A value “on a cluster” is the slab's in HSE06-D3(BJ), plus the named method's less HSE06-D3(BJ)'s on H14Si9, which is cut from each structure around the reacting atoms, with H on its 12 cut bonds. A gas is its own cluster. Those runs are our DFT code's, all-electron and scalar-relativistic, with the functionals in x2c-TZVPPall with added diffuse functions, and with no counterpoise correction. CCSD(T) is on restricted Hartree–Fock orbitals, with a frozen core and frozen natural orbitals, in x2c-TZVPPall, and MP2 adds the step to x2c-QZVPPall with diffuse functions, without extrapolating. Whatever the cluster leaves out, such as most of a molecule's binding by dispersion, stays the hybrid's. As a test of the cut, the change from r²SCAN+rVV10 to HSE06-D3(BJ) in the barrier differs by 0.03 eV between cluster and slab, or 1% of that value.", "zero_point_terms": "They are harmonic, from the vibrations of 8 atoms at and around the reacting bonds, with all the others held. Each is for r²SCAN+rVV10's own states, and needn't suit a method whose value is between others."}, "known_errors": ["This sort of step missed our check against measurements. Against 6 measured barriers to the desorption of H₂ from Si, Ge and diamond, and of HCl and HBr from Ge, with zero-point terms added and the lowest of our mechanisms for each, r²SCAN+rVV10 was off by 0.33 eV on average (15% of their mean size), and too high in 4. On the same structures the error was 0.34 eV (15%) in HSE06-D3(BJ), 0.43 eV (19%) in rev-vdW-DF2, 0.49 eV (21%) in RPBE. Of 8 differences over 0.3 eV between those cases, r²SCAN+rVV10 had the right sign in 8, and was off by 0.63 eV (39%) on average. Most of the references rest on desorption peaks with an assumed prefactor, and are uncertain by about 15%. The largest misses, on diamond, are each for one mechanism. ", "In 94 random steps of this kind, a second search with two to four times the tries found a path more than 0.1 eV lower, or one with no barrier, in 6, where barriers averaged 1.0 eV. Six slower ones hadn't ended, and neither search can find a mechanism that wasn't among its routes.", "On our structures, mostly of non-metals, VASP's single points repeated 133 of r²SCAN+rVV10's barriers to 0.008 eV on average (1% of their mean size), and 159 reaction energies to 0.012 eV (1%). A finer k-mesh moved such values by under 0.01 eV on average (under 1%), and by 0.17 eV at most.", "Energies are electronic ones, extrapolated to no smearing, with no zero-point, thermal or entropy terms and no spin–orbit coupling. They hold for this slab and coverage, and the slab's size wasn't varied for this case."], "reacting_bonds": {"site_and_mechanism": "the two groups join and leave", "bonds_to_form": ["H159–H160"], "bonds_to_break": ["Si11–H159", "Si12–H160"]}, "outcome": "One saddle was found on the path.", "values": [{"quantity": "barrier", "definition": "The energy of the saddle less that of the surface before the step.", "eV": {"r²SCAN+rVV10": 2.68, "CCSD(T) on a cluster": 2.88, "HSE06-D3(BJ)": 2.65, "rev-vdW-DF2": 2.52, "RPBE": 2.53, "ωB97M-V on a cluster": 2.86}, "agreement": "The slab's 3 methods with dispersion span 0.16 eV, or 6% of r²SCAN+rVV10's value.", "zero_point_term_to_add_eV": {"r²SCAN+rVV10": -0.1}}, {"quantity": "reverse barrier", "definition": "The energy of the saddle less that of the path's end.", "eV": {"r²SCAN+rVV10": 0.51, "CCSD(T) on a cluster": 0.73, "HSE06-D3(BJ)": 0.53, "rev-vdW-DF2": 0.61, "RPBE": 0.67, "ωB97M-V on a cluster": 0.64}, "agreement": "The slab's 3 methods with dispersion span 0.10 eV, or 20% of r²SCAN+rVV10's value.", "zero_point_term_to_add_eV": {"r²SCAN+rVV10": 0.02}}, {"quantity": "reaction energy", "definition": "The energy of the products apart less that of the surface before the step. It's negative where the step releases energy. The surface after is the lowest of 3 relaxed forms.", "eV": {"r²SCAN+rVV10": 2.22, "CCSD(T) on a cluster": 2.19, "HSE06-D3(BJ)": 2.2, "rev-vdW-DF2": 1.96, "RPBE": 1.84, "ωB97M-V on a cluster": 2.3}, "agreement": "The slab's 3 methods with dispersion agree on the sign, and span 0.26 eV, or 12% of r²SCAN+rVV10's value. RPBE, without dispersion, has the same sign as r²SCAN+rVV10.", "zero_point_term_to_add_eV": {"r²SCAN+rVV10": -0.16}}, {"quantity": "reaction energy before anything leaves", "definition": "The energy of the path's end less that of the surface before the step.", "eV": {"r²SCAN+rVV10": 2.18, "CCSD(T) on a cluster": 2.15, "HSE06-D3(BJ)": 2.12, "rev-vdW-DF2": 1.9, "RPBE": 1.86, "ωB97M-V on a cluster": 2.22}, "agreement": "The slab's 3 methods with dispersion agree on the sign, and span 0.28 eV, or 13% of r²SCAN+rVV10's value. RPBE, without dispersion, has the same sign as r²SCAN+rVV10.", "zero_point_term_to_add_eV": {"r²SCAN+rVV10": -0.11}}, {"quantity": "desorption energy of what leaves", "definition": "The energy of the products apart less that of the path's end. It includes the surface's relaxation afterwards, and no barrier to it was searched for.", "eV": {"r²SCAN+rVV10": 0.04, "CCSD(T) on a cluster": 0.05, "HSE06-D3(BJ)": 0.08, "rev-vdW-DF2": 0.06, "RPBE": -0.02, "ωB97M-V on a cluster": 0.08}, "agreement": "The slab's 3 methods with dispersion agree on the sign, and span 0.04 eV.", "zero_point_term_to_add_eV": {"r²SCAN+rVV10": -0.04}}], "rate_constants": {"about": "log₁₀ of rates in s⁻¹ over one saddle at one site, by harmonic transition-state theory. Each takes its method's energies, and r²SCAN+rVV10's quantum vibrations of the atoms that the zero-point terms cover, with those under 50 cm⁻¹ raised to that. The spread is that of the methods with dispersion. It isn't the whole error, since tunnelling, other paths, anharmonic motion and the other atoms' entropy are left out. None is given where a barrier is too low for the theory, or from a molecule that the method binds by under 3kT. They haven't been checked against measurements, and aren't rates of growth or etching.", "tables": [{"of": "From the surface before the step over the saddle.", "rates": [{"celsius": 400, "log10_per_second": {"r²SCAN+rVV10": -6.2, "CCSD(T) on a cluster": -7.6, "HSE06-D3(BJ)": -5.9, "rev-vdW-DF2": -4.9, "RPBE": -5.1, "ωB97M-V on a cluster": -7.5}, "spread_in_decades": 2.7}, {"celsius": 600, "log10_per_second": {"r²SCAN+rVV10": -1.7, "CCSD(T) on a cluster": -2.8, "HSE06-D3(BJ)": -1.5, "rev-vdW-DF2": -0.7, "RPBE": -0.8, "ωB97M-V on a cluster": -2.7}, "spread_in_decades": 2.1}, {"celsius": 800, "log10_per_second": {"r²SCAN+rVV10": 1.2, "CCSD(T) on a cluster": 0.2, "HSE06-D3(BJ)": 1.3, "rev-vdW-DF2": 1.9, "RPBE": 1.9, "ωB97M-V on a cluster": 0.3}, "spread_in_decades": 1.7}, {"celsius": 1000, "log10_per_second": {"r²SCAN+rVV10": 3.1, "CCSD(T) on a cluster": 2.3, "HSE06-D3(BJ)": 3.3, "rev-vdW-DF2": 3.8, "RPBE": 3.7, "ωB97M-V on a cluster": 2.4}, "spread_in_decades": 1.5}]}]}, "notes": ["HSE06-D3(BJ)'s values, and those on a cluster that build on them, are less sure, since the program warned of the path's end and the surface after the step (dispersion reference change)."], "states": {"about": "All of these are r²SCAN+rVV10's, unless a key names another method. An atom's number is its place in the cell, and a bonded neighbour is any atom within about 1.3 times the sum of the covalent radii, which at a saddle can be a mere contact. Energies count from the surface before the step, with any arriving gas far away. An imaginary wavenumber is from DFT's curvature along a direction that the optimiser's model gave, so its size is a lower limit. Stiff vibrations are the harmonic ones above 1300 cm⁻¹, of the atoms around the reacting bonds alone. Bader's charges are left out where their basins were doubtful, and on a slab with covalent bonds between like atoms, where their signs can mislead. Löwdin's are on another scale, and are too positive by the electrons that their orbitals miss, as their mean shows. A slab's gap and edges are those of the whole thin slab at its k-points, surface states and underside included, so they aren't the material's own. Those points omit Γ, so they can overstate even the slab's gap, and serve only to compare states. Where a molecule has no bound empty level, its LUMO is a state of its box. The dipole is the whole cell's, and is positive where its positive end is on top.", "in_order": [{"state": "the surface before the step", "is": "a minimum", "energy_eV": 0.0, "lengths_Å": {"H159–H160": 3.48, "Si11–H159": 1.49, "Si12–H160": 1.49}, "stiff_vibrations_per_cm": [2154, 2161], "bonded_neighbours_Å": {"Si11": "H159 1.49, Si23 2.35, Si27 2.35, Si12 2.41", "Si12": "H160 1.49, Si28 2.36, Si24 2.36, Si11 2.41", "H159": "Si11 1.49", "H160": "Si12 1.49"}, "loewdin_charges_e": {"Si11": 0.15, "Si12": 0.15, "H159": -0.04, "H160": -0.04, "mean of all atoms": 0.04}, "gap_eV": {"r²SCAN+rVV10": 1.98, "HSE06-D3(BJ)": 2.44}, "band_edges_from_the_vacuum_eV": {"r²SCAN+rVV10": {"highest_filled": -5.37, "lowest_empty": -3.39}, "HSE06-D3(BJ)": {"highest_filled": -5.62, "lowest_empty": -3.18}}, "dipole_e_Å": 0.21}, {"state": "the path's start", "is": "a minimum", "energy_eV": 0.0, "lengths_Å": {"H159–H160": 3.48, "Si11–H159": 1.49, "Si12–H160": 1.49}}, {"state": "the saddle", "is": "a saddle", "energy_eV": 2.68, "lengths_Å": {"H159–H160": 0.96, "Si11–H159": 2.12, "Si12–H160": 1.69}, "angles_deg": {"Si11–H159–H160": 149, "Si12–H160–H159": 76}, "imaginary_wavenumber_per_cm": 840, "stiff_vibrations_per_cm": [1456, 1877], "bonded_neighbours_Å": {"Si11": "Si23 2.38, Si27 2.38, Si12 2.42", "Si12": "H160 1.69, H159 1.73, Si28 2.34, Si24 2.34, Si11 2.42", "H159": "H160 0.96, Si12 1.73", "H160": "H159 0.96, Si12 1.69"}, "loewdin_charges_e": {"Si11": -0.22, "Si12": 0.26, "H159": 0.15, "H160": 0.05, "mean of all atoms": 0.04}, "gap_eV": {"r²SCAN+rVV10": 1.68, "HSE06-D3(BJ)": 2.08}, "dipole_e_Å": 0.24}, {"state": "the path's end", "is": "a minimum", "energy_eV": 2.18, "lengths_Å": {"H159–H160": 0.74, "Si11–H159": 4.02, "Si12–H160": 3.18}, "stiff_vibrations_per_cm": [4380], "bonded_neighbours_Å": {"Si11": "Si12 2.31, Si23 2.38, Si27 2.38", "Si12": "Si11 2.31, Si28 2.33, Si24 2.33", "H159": "H160 0.74", "H160": "H159 0.74"}, "loewdin_charges_e": {"Si11": -0.15, "Si12": 0.24, "H159": 0.04, "H160": 0.04, "mean of all atoms": 0.04}, "gap_eV": {"r²SCAN+rVV10": 1.24, "HSE06-D3(BJ)": 1.64}, "dipole_e_Å": 0.16}, {"state": "the surface after the step", "is": "a minimum", "bonded_neighbours_Å": {"Si11": "Si12 2.30, Si23 2.37, Si27 2.38", "Si12": "Si11 2.30, Si28 2.33, Si24 2.33"}, "loewdin_charges_e": {"Si11": -0.14, "Si12": 0.22, "mean of all atoms": 0.04}, "gap_eV": {"r²SCAN+rVV10": 1.18, "HSE06-D3(BJ)": 1.57}, "band_edges_from_the_vacuum_eV": {"r²SCAN+rVV10": {"highest_filled": -5.15, "lowest_empty": -3.97}, "HSE06-D3(BJ)": {"highest_filled": -5.34, "lowest_empty": -3.77}}, "dipole_e_Å": 0.14}, {"state": "the leaving gas", "is": "a molecule of H₂", "lengths_Å": {"H159–H160": 0.74}, "stiff_vibrations_per_cm": [4429], "bonded_neighbours_Å": {"H159": "H160 0.74", "H160": "H159 0.74"}, "loewdin_charges_e": {"H159": 0.04, "H160": 0.04, "mean of all atoms": 0.04}, "homo_lumo_gap_eV": {"r²SCAN+rVV10": 10.91, "HSE06-D3(BJ)": 11.49}}]}, "structures": {"about": "Positions in Å of the reacting groups and the atoms that hold them, with the vacuum along +z. The slab is periodic in its plane, so two bonded atoms may be printed a cell apart. The minima and saddles are r²SCAN+rVV10's.", "the path's start": "Si11 8.40 7.70 14.99; Si12 10.81 7.69 14.99; Si23 7.79 5.79 13.76; Si24 11.42 5.77 13.77; Si27 7.80 9.61 13.77; Si28 11.42 9.61 13.77; H159 7.87 7.70 16.38; H160 11.35 7.69 16.38", "the saddle": "Si11 8.26 7.70 15.21; Si12 10.61 7.69 14.66; Si23 7.80 5.84 13.80; Si24 11.42 5.70 13.74; Si27 7.81 9.56 13.80; Si28 11.42 9.68 13.73; H159 10.07 7.69 16.30; H160 11.03 7.69 16.29", "the path's end": "Si11 8.25 7.70 15.21; Si12 10.45 7.69 14.54; Si23 7.80 5.84 13.80; Si24 11.43 5.72 13.76; Si27 7.80 9.56 13.80; Si28 11.43 9.66 13.76; H159 11.65 7.62 17.36; H160 12.34 7.63 17.09"}, "run_times": ["relaxations with the learned potential PET-MAD and D3(BJ) (160 atoms): 31 s on 8 vCPUs (AMD EPYC).", "search for the step's paths with the learned potential PET-MAD and D3(BJ) (160 atoms): 904 s on 16 vCPUs (AMD EPYC).", "r²SCAN+rVV10 relaxation in our DFT code, with the learned potential PET-MAD choosing the steps, 4 runs (158 to 160 atoms): 45 to 75 s each on 16 vCPUs (AMD EPYC, Intel Xeon).", "r²SCAN+rVV10 single point in our DFT code, with a search for lower electronic states, 8 runs (158 to 160 atoms): 104 to 231 s each on 16 vCPUs (AMD EPYC, Intel Xeon).", "r²SCAN+rVV10 search for saddles and their ends in our DFT code, with the learned potential PET-MAD choosing the steps (160 atoms): 988 s on 16 vCPUs (AMD EPYC).", "r²SCAN+rVV10 relaxation of a molecule in our DFT code, with the learned potential PET-MAD choosing the steps (2 atoms): 12 s on 8 vCPUs (AMD EPYC).", "r²SCAN+rVV10 single point of a molecule in our DFT code, with a search for lower electronic states (2 atoms): 13 s on 8 vCPUs (AMD EPYC).", "rev-vdW-DF2 single point of a molecule in our DFT code, with a search for lower electronic states (2 atoms): 17 s on 8 vCPUs (Intel Xeon).", "RPBE single point of a molecule in our DFT code, with a search for lower electronic states (2 atoms): 5 s on 8 vCPUs (AMD EPYC).", "HSE06-D3(BJ) single point of a molecule in our DFT code, with a search for lower electronic states (2 atoms): 14 s on 8 vCPUs (Intel Xeon).", "rev-vdW-DF2 single point in our DFT code, with a search for lower electronic states (160 atoms): 53 s on 16 vCPUs (AMD EPYC).", "RPBE single point in our DFT code, with a search for lower electronic states (160 atoms): 43 s on 16 vCPUs (AMD EPYC).", "HSE06-D3(BJ) single point in our DFT code, with a search for lower electronic states (160 atoms): 19 s on one H200.", "rev-vdW-DF2 single points on 3 structures in our DFT code, with a search for lower electronic states (160 atoms): 214 s on 16 vCPUs (AMD EPYC).", "RPBE single points on 3 structures in our DFT code, with a search for lower electronic states (160 atoms): 150 s on 16 vCPUs (AMD EPYC).", "HSE06-D3(BJ) single points on 3 structures in our DFT code, with a search for lower electronic states (160 atoms): 52 s on one H200.", "r²SCAN+rVV10 force constants by finite differences in our DFT code, 4 runs (158 to 160 atoms): 301 to 1,204 s each on 16 vCPUs (AMD EPYC, Intel Xeon).", "r²SCAN+rVV10 force constants by finite differences in our DFT code (2 atoms): 34 s on 8 vCPUs (Intel Xeon).", "single points of a molecule or a capped cluster in HSE06-D3(BJ), ωB97M-V, r²SCAN+rVV10, in a triple-zeta basis, in our DFT code, 5 runs (2 to 23 atoms): 4 to 40 s each on 8 vCPUs (AMD EPYC).", "CCSD(T) of a molecule or a capped cluster in a triple-zeta basis, with MP2 in a quadruple-zeta one, in our DFT code, 4 runs (21 to 23 atoms): 58 to 74 s each on 32 vCPUs (AMD EPYC).", "CCSD(T) of a molecule or a capped cluster in a triple-zeta basis, with MP2 in a quadruple-zeta one, in our DFT code (2 atoms): 6 s on 8 vCPUs (AMD EPYC)."]}